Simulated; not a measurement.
{"fragment": "TaBr5", "formula": "TaBr5", "covered_by": "Br*, 10 in the cell, or 7.2 a nm²", "face": "Al₃Ta(110)", "about": "Part of a network of reactions for the thermal atomic layer deposition of Al3Ta on itself. The slab was cut from the crystal at rev-vdW-DF2's lattice (a = 3.846, c = 8.550 Å), and is 8.1 Å thick, with its lowest 57% of atoms held and Al outermost. In rev-vdW-DF2 it had the lowest surface energy of 23 endings of 9 low-index faces that aren't polar, each in its smallest cell, at chemical potentials midway between those of the film's equilibria with its two neighbouring solids. In rev-vdW-DF2's tests of this slab with Cl, CO and an adatom, a finer k-mesh than the energies' moved an energy of adsorption by up to 0.01 eV (0.7%), a wider cell (where the site was the same) by 0.01 eV (0.6%), and more held layers by 0.04 eV (2.3%), where the percentages are of those energies' mean size.", "method": "Plane-wave PAW DFT in our DFT code. rev-vdW-DF2 made the structures and vibrations, from starts that learned potentials proposed, and r²SCAN+rVV10, optB88-vdW and RPBE are single points on those structures. optB88-vdW is close kin to rev-vdW-DF2, so their agreement shows little. RPBE has no dispersion, so it binds large fragments too weakly, to the slab and to each other. A star marks what is adsorbed. Energies are electronic, with no zero-point energy unless they say so. PET-MAD ran with D3 dispersion. The slab is Al66Ta18, with its lowest 48 atoms held, in a cell of 1.40 nm² by 30 Å, with a dipole correction. Its k-mesh is 2×2 shifted for structures and 3×3 for energies, which are extrapolated from a Gaussian smearing of 0.2 eV. Each energy had a search for lower electronic states. rev-vdW-DF2's also tested for a magnet, and the other methods have spin only where it found one. In a bond or a structure the slab's atoms are marked (s) and the layer's (l), and z is from the slab's highest atom under the layer alone. Atoms count as bonded within 1.22 times the sum of their covalent radii plus 0.1 Å, and hollows of different stacking aren't told apart. Wavenumbers are with the slab held still, so by the reduced mass the stretch of a bond to one of its atoms is too low, by up to about half where that atom is much the lighter. The layer is held still too, so the stretch of a heavy atom's bond to one of its light atoms can be several times too low. The layer's copies are spectators, and whatever the equation names is added to them. Every structure has that same count, which stay whole on the slab but are arranged anew, and its energy is taken against the layer alone, as its own search arranged it, which needn't be the lowest way. What is added can squeeze the spectators into the rest of a small cell, which can cost more than on a wide face at this coverage. Only a metal atom that is added, bare or in a complex, may bond to spectators, and not if one of its ligands is their like. Any other bond to one counts as another species, and so as another step. Whether such a layer would form, or last at a process's temperature, isn't tested here.", "the_layer_alone_in_rev-vdW-DF2": {"copies_by_their_bonds": {"Br to 2 Al": 8, "Br to 2 Al and 1 Ta": 1, "Br to 1 Al": 1}, "it_rebuilds_the_face": "It moves atoms of the slab by up to about 1.6 Å."}, "known_errors": ["Against 9 binding energies of H, O and small molecules on Ru, Rh and Ir, derived from measurements, the mean absolute error was 0.33 eV (29% of the mean size) in rev-vdW-DF2, 0.49 (43%) in r²SCAN+rVV10, 0.33 (29%) in optB88-vdW and 0.29 (25%) in RPBE. In rev-vdW-DF2, all of them were too strong. RPBE's error is mostly that of NH₃ and two alkanes, which it binds too weakly or not at all. In rev-vdW-DF2, 7 differences between them of over 0.2 eV (0.61 on average) were 25% off, and 100% had the right sign. So rev-vdW-DF2 missed our pass mark (0.2 eV and 25%, with differences under 50% off and 85% right in sign). Trends between faces are barely tested. No measured case had a halogen, a precursor or a large ligand, or was on Mo or a compound.", "In all 26 whole reactions that were checked against tabulated enthalpies (of metal halides, carbonyls and RuO₄), all four methods put the way from the gaseous precursor to the film too far uphill, by a mean 1.6 to 1.9 eV a molecule (47% to 57% of the mean size). Their spread doesn't show this error, and how it's shared among the steps is unknown.", "That check is of clean faces. Among spectators only two values were checked, water's binding among O on Ru and CO's barrier to burning among O on Rh (with 0.44 of a layer, against the measured 0.5), and the mean absolute error was 0.18 eV (20% of the mean size) in rev-vdW-DF2, 0.33 (37%) in r²SCAN+rVV10, 0.18 (21%) in optB88-vdW and 0.27 (30%) in RPBE. These are too few for a pass.", "A lower arrangement may exist. A fragment that is no step's reactant has seldom had such a start.", "Of 161 random states and tops on covered faces, a search twice as long from another seed found one lower by over 0.1 eV for 29 (18%), by 1.12 eV at most, and only a higher one for 25. It found one for 1 of the 2 that had none.", "In 14 random cases with no spin in the narrower cells, VASP's r²SCAN+rVV10 gave the saddles' heights over their two ends within 0.008 eV of this program's on average (1.0% of their mean size), and 0.04 eV at worst."], "search": "The learned potential PET-MAD relaxed 56 starts, and then 48 changes to the lowest. The starts brought the free molecule down onto the layer or into a hole in it, or took its poses from the clean face, so a lower form may lie behind a barrier. Some were set aside, as one of the slab's atoms left its site (14 starts); it bonded to a spectator (5 starts); a spectator rose out of contact with the slab (3 starts). Another learned potential relaxed the lowest again. DFT relaxed 5 of the proposed structures.", "reaction": "TaBr5(g) → TaBr5*", "its_energy_eV": {"covered": {"rev-vdW-DF2": -0.47, "r²SCAN+rVV10": -0.52, "optB88-vdW": -0.65, "RPBE": 0.32, "range": "0.97 eV, 198% of their mean size (0.18 eV without RPBE)", "signs": "differ, but only by RPBE's"}, "clean": {"rev-vdW-DF2": -2.36, "r²SCAN+rVV10": -2.64, "optB88-vdW": -2.37, "RPBE": -0.93}}, "rise_from_the_clean_face_eV": {"rev-vdW-DF2": 1.89, "r²SCAN+rVV10": 2.12, "optB88-vdW": 1.71, "RPBE": 1.25, "range": "0.87 eV, 50% of their mean size (0.41 eV without RPBE)", "signs": "agree"}, "in_rev-vdW-DF2": {"bonded": "it lies clear of the slab", "bonded_on_the_clean_face": "Ta to 4 Al and 1 Ta; Br to 1 Al (×4)", "bonds_to_the_slab_Å": "none, and the nearest contact is 4.84 Å", "own_bonds_Å": {"Ta1–Br2": 2.41, "Ta1–Br3": 2.5, "Ta1–Br4": 2.46, "Ta1–Br5": 2.48, "Ta1–Br6": 2.43}, "bader_charge_e": -0.01, "bader_charges_e": {"Ta1": 2.12, "Br2": -0.39, "Br3": -0.46, "Br4": -0.43, "Br5": -0.44, "Br6": -0.4}, "work_function_eV": {"the_layer_alone": 5.25, "with_it": 5.17}, "wavenumbers_cm-1": "7 10 13 14 19 26 36 52 91 97 104 112 121 187 234 238 261 273", "to_the_nearest_spectators_Å": ["Br6–Br(l) 3.79", "Br6–Br(l) 3.87", "Br4–Br(l) 3.90"], "structure_Å": "Ta1 0.00 0.00 5.11; Br2 0.30 0.14 7.50; Br3 1.95 -1.53 4.82; Br4 -1.45 -1.81 4.30; Br5 -2.00 1.48 5.13; Br6 1.19 1.69 3.83; Br(l) 3.04 3.77 1.24; Br(l) -0.65 4.24 1.56; Br(l) -1.47 -4.50 1.48"}, "notes": ["TaBr5* is bound differently on the clean face (Ta to 4 Al and 1 Ta; Br to 1 Al (×4)), so the two faces' values are of unlike states."], "doubts": ["Some of these results are doubtful; see the notes after them."], "notes_on_the_results": {"doubts": ["TaBr5*, with the layer, moves an atom of the slab by about 1.6 Å, so it doesn't simply lie on the face as that was cut."]}, "run_times": ["a search for a fragment's layers with the learned potential PET-MAD (100 atoms): 2,437 s on 16 vCPUs (AMD EPYC).", "anneals by molecular dynamics, and relaxations with a learned potential, and not DFT (94 atoms): 85 s on one shared H100.", "relaxations with a learned potential, and not DFT, 2 runs (94 to 100 atoms): 1 to 2 s each on one shared H100.", "rev-vdW-DF2 relaxation of a slab in our DFT code, 9 runs (94 to 100 atoms): 61 to 416 s each on 16 vCPUs (AMD EPYC, Intel Xeon).", "rev-vdW-DF2 single point on a slab in our DFT code, with a search for lower electronic states, 4 runs (94 to 100 atoms): 63 to 433 s each on 16 vCPUs (AMD EPYC, Intel Xeon).", "a search for a fragment's poses with the learned potential PET-MAD (90 atoms): 463 s on 16 vCPUs (AMD EPYC).", "a search for a fragment's poses among spectators with the learned potential PET-MAD (100 atoms): 950 s on 16 vCPUs (AMD EPYC).", "r²SCAN+rVV10 single point on a slab in our DFT code, with a search for lower electronic states, 2 runs (94 to 100 atoms): 181 to 301 s each on 16 vCPUs (AMD EPYC).", "optB88-vdW single point on a slab in our DFT code, with a search for lower electronic states, 2 runs (94 to 100 atoms): 72 to 97 s each on 16 vCPUs (AMD EPYC, Intel Xeon).", "RPBE single point on a slab in our DFT code, with a search for lower electronic states, 2 runs (94 to 100 atoms): 60 to 73 s each on 16 vCPUs (AMD EPYC).", "rev-vdW-DF2 force constants of an adsorbate by finite differences in our DFT code (100 atoms): 923 s on 16 vCPUs (AMD EPYC)."]}